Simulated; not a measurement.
{"formula": "YPd2In", "space_group": "Fm-3m", "property": "surface energy and work function", "of": {"face": "(1 0 0)", "terminations": ["YIn, with 2 Pd at 1.69 Å beneath it as cut", "2 Pd, with YIn at 1.69 Å beneath it as cut"]}, "method": {"name": "r²SCAN on a slab", "program": "dft", "known_error": "In our r²SCAN tests, work functions were 0.2 eV too low on average and up to 0.7 (37 faces of 16 crystals), and five elements' mean surface energies within 21% of measurement; compounds' are untested."}, "notes": ["The surface stress is rough: in our test on one face of a metal, it went from 0.8 to 1.9 N/m with the mesh and the thickness.", "The cut breaks 17.6 Pd–In (2.92 Å), 17.6 Y–Pd (2.92 Å), 8.8 Pd–Pd (3.38 Å) and 8.8 Y–In (3.38 Å) bonds per nm², for the two new faces together.", "The slab's two sides differ, so its energy and stress are their means, and any pair of numbers is in the order of the terminations.", "The slab is bare and stoichiometric. A learned potential (PET-OMat) chose its cut and starting positions, from which r²SCAN relaxed it, with its middle held. A reconstruction may have been missed, and no other thickness was tried.", "The remaining notes are on the crystal's structure and ground state.", "A real form can lie above another if it is made at high pressure or temperature. DFT can also misrank two forms, as r²SCAN puts rutile above anatase, and hcp Co above bcc."], "values": {"mean_surface_energy_J_per_m2": 1.4, "work_function_eV": [3.34, 4.51], "mean_tensile_surface_stress_averaged_over_directions_N_per_m": 1.5, "outer_atoms_move_out_from_slab_middle_A": [{"Y": 0.0, "In": -0.07}, {"Pd": -0.2}]}, "structure": {"cell": {"a": 6.751}, "sites": [["Y", "4a", 0, 0, 0], ["Pd", "8c", 0.25, 0.25, 0.25], ["In", "4b", 0.5, 0.5, 0.5]], "relaxed_in": "r²SCAN", "starting_structure": "a calculated one from the Materials Project", "slab": {"atoms": 20, "thickness_A": 16.9, "surface_cell": {"a": 4.77, "b": 4.77, "gamma": 90.0}}}, "ground_state": {"method": "r²SCAN", "program": "dft", "energy_above_hull_meV_per_atom": 10, "magnetic_order": "none"}, "notes_on_the_results": {"notes": ["Another cut of this face gives 1.35 J/m².", "The remaining notes are on the crystal's structure and ground state.", "The crystal lies 10 meV per atom above another structure of this formula, one built by analogy in space group P6_3/mmc."]}, "run_times": {"this_property": ["The learned potential PET-OMat, first guess at the structure, which DFT may not use (4 atoms): 8 s on 4 vCPUs (AMD EPYC).", "The learned potential PET-OMat, screening and relaxations of candidate slabs, 3 runs (at most 112 atoms): from 38 s (1 face) to 86 s (8 faces) on 16 vCPUs (AMD EPYC), summing to 2.8 min.", "r²SCAN relaxation in a fixed cell, 5 runs (cell with vacuum): from 29 s (16 atoms, 64 k-points, 4 steps) to 97 s (40 atoms, 32 k-points, 5 steps) on 16 vCPUs (Intel Xeon), summing to 4.0 min.", "r²SCAN single point, 7 runs: from 15 s (16 atoms, 144 k-points, cell with vacuum) to 68 s (40 atoms, 72 k-points, cell with vacuum) on 16 vCPUs, summing to 4.8 min.", "r²SCAN single point, 3 runs (4 atoms): from 38 s (2,448 k-points) to 69 s (2,688 k-points) on 4 vCPUs (Intel Xeon), summing to 2.5 min.", "Together these used 3.3 vCPU-hours.", "These runs were for 5 cuts of its faces together."]}}